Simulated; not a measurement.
{"formula": "Ti6FeSb2", "space_group": "P-62m", "property": "Mössbauer parameters", "of": {"nucleus": "121Sb"}, "method": {"name": "r²SCAN", "program": "dft", "known_error": "In our tests its isomer shifts missed 16 measured ones by 0.5 mm/s on average, and its quadrupole couplings missed 83 measured ones of various elements, three of them Sb's, by 10% in the median."}, "notes": ["The parameters are for atoms at rest. Velocities are for the γ ray of 37.13 keV. The coupling is eQVzz, for the ground level's tabulated quadrupole moment Q of −543 mb (Stone, IAEA, INDC(NDS)-0833, 2021).", "The hyperfine field rests on the calculated magnetic order, leaves out its orbital and dipolar parts, and isn't given as a value. At Sb in Pd₂MnSb it was 15% too large (Phys. Rev. C 13, OSTI 7362589).", "The isomer shift is against InSb, from the density at the nucleus by a straight line that is fitted to the measured shifts of 16 sites. In our tests that line put InSb itself at +0.47 mm/s, and not at zero. How well it ranks similar crystals hasn't been tested.", "Spin–orbit coupling is left out, which can move the gradients at and beside Sb. In our tests it moved some heavy elements' by next to nothing, and Bi's in Bi₂Se₃ by over half.", "The gradients are those of the magnetic state, whose order, uneven filling of the orbitals or slight distortion can give a site a gradient or an asymmetry that the structure's symmetry forbids.", "The remaining notes are on the crystal's structure and ground state.", "r²SCAN puts the magnetic metals Cr, Fe and Co too low in energy beside many of their compounds, so one that has been made can seem unstable, most of all where that element is among its competing phases.", "r²SCAN can give a metal moments that are too large, or that the real one lacks, and can choose the wrong order."], "structure": {"cell": {"a": 7.314, "c": 3.382}, "sites": [["Ti", "3f", 0.3888, 0, 0], ["Ti", "3g", 0.7598, 0, 0.5], ["Fe", "1a", 0, 0, 0], ["Sb", "2d", "1/3", "2/3", 0.5]], "relaxed_in": "r²SCAN", "starting_structure": "a calculated one from the Alexandria database"}, "values": {"sites": {"Sb": {"isomer_shift_mm_per_s": 2.05, "quadrupole_coupling_mm_per_s": -2.78, "Vzz_1e21_V_per_m2": 6.34, "asymmetry": 0, "Vzz_axis": "along c", "contact_hyperfine_field_T": null}}}, "ground_state": {"method": "r²SCAN", "program": "dft", "energy_above_hull_meV_per_atom": 42, "magnetic_order": "ferromagnetic"}, "notes_on_the_results": {"notes": ["At Sb the calculation gives a contact hyperfine field of −0.8 T, counted as positive along the crystal's net spin moment.", "By Löwdin's projections, Sb's valence shell holds 1.54 s and 3.89 p electrons, of which the p orbital along the axis of Vzz holds 1.23 electrons, and the two across it 1.33 each on average. These counts move charge from anions to cations, so they compare only between sites with like neighbours, and to about 0.03 electron. In our tests an imbalance of under 0.2 electron followed the gradient poorly. In a few test crystals an s electron was worth about −19 mm/s of shift, and a p electron +1."]}, "run_times": {"this_property": ["r²SCAN single point with electric field gradients, 2 runs (9 atoms, spin-polarised): 72 s (1,539 k-points) and 87 s (2,904 k-points) on 16 vCPUs (AMD EPYC).", "r²SCAN single point (9 atoms, 720 k-points, spin-polarised): 3.1 min on 4 vCPUs (AMD EPYC).", "Together these used 55 vCPU-minutes."]}}